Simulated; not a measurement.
{"formula": "Hf3TiAl8", "space_group": "R3m", "property": "plasma frequency and Fermi velocity", "method": {"name": "r²SCAN", "program": "The DFT code and BoltzTraP2 26.3.1", "known_error": "In our tests on 28 metals, its plasma frequencies missed the measured ones by 13% in the median and were mostly too high, most of all in the magnets Fe and FeSn, at 1.7 and 2.6 times the measured."}, "notes": ["BoltzTraP2 interpolated the bands from 6228 irreducible k-points. The sums over the Fermi surface are at 300 K, without spin–orbit coupling. The plasma frequency is Drude's, unscreened. All electrons are taken to have one mean free path λ, which isn't calculated. Correlations that make electrons heavier are left out."], "values": {"plasma_frequency_eV": 1.92, "rms_fermi_velocity_1e5_m_per_s": 3.39, "resistivity_times_mean_free_path_1e-16_ohm_m2": 53.7, "lowest_plasma_frequency_eV": 1.91, "highest_plasma_frequency_eV": 1.92, "resistivity_times_mean_free_path_along_best_axis_1e-16_ohm_m2": 53.4, "resistivity_times_mean_free_path_along_worst_axis_1e-16_ohm_m2": 54.1}, "structure": {"cell": {"a": 5.226, "c": 25.577}, "sites": [["Hf", "3a", 0, 0, 0], ["Hf", "3a", 0, 0, 0.126], ["Hf", "3a", 0, 0, 0.5015], ["Ti", "3a", 0, 0, 0.6258], ["Al", "3a", 0, 0, 0.3132], ["Al", "3a", 0, 0, 0.8134], ["Al", "9b", 0.1669, 0.8331, 0.3961], ["Al", "9b", 0.1666, 0.8334, 0.8971]], "relaxed_in": "r²SCAN", "starting_structure": "a calculated one from the Alexandria database"}, "ground_state": {"method": "r²SCAN", "program": "dft", "energy_above_hull_meV_per_atom": 26, "magnetic_order": "none"}, "notes_on_the_results": {"notes": ["The plasma frequency is 1.91 eV in the ab plane and 1.92 along c, with a root mean square of 1.92. On their own k-mesh, these sums have 0.21 states per eV and atom at the Fermi level.", "The resistivity times λ is 53.4 × 10⁻¹⁶ Ω m² in the ab plane and 54.1 along c, with a harmonic mean of 53.7."]}, "run_times": {"this_property": ["r²SCAN single point with band energies (12 atoms, 256 k-points, bands at 48 k-points): 25 s on 4 vCPUs (AMD EPYC).", "r²SCAN single point with band energies, 14 runs (12 atoms, 256 k-points): from 12 s (bands at 132 k-points) to 55 s (bands at 1,557 k-points) on 16 vCPUs (AMD EPYC), summing to 7.1 min.", "BoltzTraP2, band interpolation and Boltzmann transport, 5 runs (12 atoms, 6 bands): from 4 s (48 irreducible k-points) to 34 s (2,128 irreducible k-points) on 4 vCPUs (AMD EPYC), summing to 56 s.", "BoltzTraP2, band interpolation and Boltzmann transport (12 atoms, 6 bands, 6,228 irreducible k-points): 2.9 min on 32 vCPUs (AMD EPYC).", "Together these used 3.5 vCPU-hours."]}}